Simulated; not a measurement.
{"formula": "TiOsP", "space_group": "P-62m", "property": "electron–phonon coupling and superconductivity", "method": {"name": "Harmonic phonons and their coupling to the electrons by linear response in PBEsol, with spin–orbit coupling, and then the isotropic Eliashberg equations, with an assumed μ* of 0.13, the conventional value (arXiv:cond-mat/9604124), which we take at the phonons' root mean square energy", "program": "dft", "known_error": "In our tests on 11 heavy superconductors it gave 0.4 to 3.4 times the measured transition temperatures, and typically 0.8 times."}, "notes": ["The mesh of phonons stands for a supercell 11 Å wide. The electrons' smearing of 0.4 eV, with which the phonons were calculated, can hide a weak charge-density wave. For the sums over the Fermi surface, the phonons and their coupling were interpolated onto a much denser mesh.", "Spin fluctuations are left out, and if they are strong here they would lower the transition, or remove it.", "Our own script gets the gap at 0 K, which is Δ and not 2Δ, from the isotropic transition by Mitrović's fit, the coherence length from that gap, and the penetration depth from λ and the plasma energy, as means over directions for a crystal without defects.", "It's in PBEsol since we don't run r²SCAN's linear response with spin–orbit coupling.", "The remaining notes are on the crystal's structure and ground state.", "A real form can lie above another if it is made at high pressure or temperature. DFT can also misrank two forms, as r²SCAN puts rutile above anatase, and hcp Co above bcc."], "caution": "Some of these results are doubtful; see the notes after them.", "structure": {"cell": {"a": 6.231, "c": 3.702}, "sites": [["Ti", "3f", 0.417, 0, 0], ["Os", "3g", 0.7473, 0, 0.5], ["P", "1a", 0, 0, 0], ["P", "2d", "1/3", "2/3", 0.5]], "relaxed_in": "r²SCAN", "starting_structure": "a calculated one from the Materials Project"}, "values": {"electron_phonon_coupling_lambda": 1.21, "lambda_by_the_element_that_moves": {"Ti": 0.27, "Os": 0.77, "P": 0.17}, "three_lowest_branches_share_of_lambda_percent": 50, "most_strongly_coupled_share_of_the_zone_that_gives_half_of_lambda_percent": 43, "superconducting_temperature_K": 12, "superconducting_temperature_at_other_mu_star_K": {"0.10": 14, "0.16": 10}, "superconducting_temperature_anisotropic_K": 13, "superconducting_temperature_by_mcmillans_formula_K": 12, "superconducting_temperature_by_allen_and_dynes_formula_K": 13, "superconducting_gap_meV": 2.1, "gap_spread_percent": 27, "london_penetration_depth_nm": 110, "coherence_length_nm": 9.9, "sommerfeld_coefficient_with_phonon_enhancement_mJ_per_K2_per_mol_of_formula_units": 12, "states_of_both_spins_at_fermi_level_per_eV_per_atom": 0.79, "plasma_energy_eV": 2.7, "root_mean_square_fermi_speed_1e6_m_per_s": 0.22, "coupling_weighted_logarithmic_mean_phonon_energy_meV": 13, "coupling_weighted_root_mean_square_phonon_energy_meV": 19, "lambda_times_mean_square_phonon_energy_meV2": 440, "phonon_energy_below_which_half_of_lambda_lies_meV": 11, "highest_phonon_energy_meV": 56}, "measured": ["Measured: superconducting temperature 1.2 K (C22 (Fe2P type))."], "ground_state": {"method": "r²SCAN", "program": "dft", "energy_above_hull_meV_per_atom": 19, "magnetic_order": "none"}, "notes_on_the_results": {"notes": ["A separate calculation in r²SCAN, without spin–orbit coupling, found an imaginary harmonic phonon, of 1.9i meV. That instability is slight enough to be an error of the meshes or the functional, but it makes these values less sure.", "The values aren't for the structure given, but for the one to which it relaxes again in PBEsol without spin–orbit coupling, where its volume is 1.4% smaller.", "The anisotropic transition temperature is from equations that let the gap vary over the Fermi surface, and follow the density of states away from the Fermi level. At a quarter of that temperature, the middle 90% of the states at the Fermi level have gaps of 1.86 to 2.47 meV, a spread of 27% of their mean.", "With an eighth of the points on the mesh for the Fermi surface, λ comes out within 1%, and the transition within 0.1 K. The full mesh's density of states is within 3% of the converged one. The phonons' own mesh wasn't refined. At q = (0, 0, 0.5) and q = (0.5, 0, 0.5) in the reciprocal axes of the cell that is given, where a distortion would double the primitive cell, the phonons are merely interpolated, so an instability there could be missed.", "The remaining notes are on the crystal's structure and ground state.", "The crystal lies 19 meV per atom above another structure of this formula, one built by analogy with a form of TiFeP, in space group Pnma."]}, "run_times": {"this_property": ["PBEsol single point, 2 runs (9 atoms): 5 s (96 k-points) and 14 s (896 k-points) on 4 vCPUs (Intel Xeon).", "PBEsol relaxation (9 atoms, 360 k-points, 7 steps): 20 s on 4 vCPUs (Intel Xeon).", "PBEsol+SOC DFPT electron–phonon coupling with its ground state, Boltzmann resistivity and Eliashberg equations (9 atoms, 324 k-points, 12-point q-mesh, 6,144-point fine k- and q-mesh): 49 min on 60 vCPUs (Intel Xeon).", "Together these used 49 vCPU-hours."]}}